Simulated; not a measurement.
{"formula": "MnRhAu2", "space_group": "P4/mmm", "property": "electric field gradients and quadrupole couplings", "method": {"name": "r²SCAN", "program": "dft", "known_error": "These runs use the DFT code's usual PAW data, as the ground state did."}, "notes": ["The gradients are for atoms at rest. Vzz is the tensor's principal value of largest size. A coupling is the size of eQVzz/h, for the isotope's tabulated quadrupole moment Q (Stone, IAEA, INDC(NDS)-0833, 2021).", "Spin–orbit coupling is left out, which can move the gradients at and beside Au. In our tests it moved some heavy elements' by next to nothing, and Bi's in Bi₂Se₃ by over half.", "The gradients are those of the magnetic state, whose order, uneven filling of the orbitals or slight distortion can give a site a gradient or an asymmetry that the structure's symmetry forbids. Where it makes a site's atoms differ, the largest is given. An NQR line leaves out the hyperfine field of that order, which would split it.", "The remaining notes are on the crystal's structure and ground state.", "r²SCAN can give a metal moments that are too large, or that the real one lacks, and can choose the wrong order."], "caution": "Some of these results are doubtful; see the notes after them.", "structure": {"cell": {"a": 3.961, "c": 4.024}, "sites": [["Mn", "1a", 0, 0, 0], ["Rh", "1c", 0.5, 0.5, 0], ["Au", "2e", 0, 0.5, 0.5]], "relaxed_in": "r²SCAN", "starting_structure": "a calculated one from the Alexandria database"}, "values": {"sites": {"Mn": {"Vzz_1e21_V_per_m2": 1.93, "asymmetry": 0.0, "isotope": "55Mn", "quadrupole_coupling_size_MHz": 15.4, "highest_NQR_line_MHz": 4.61}, "Rh": {"Vzz_1e21_V_per_m2": -1.51, "asymmetry": 0.0}, "Au": {"Vzz_1e21_V_per_m2": 11.9, "asymmetry": 0.16, "Vzz_axis": "at right angles to c", "isotope": "197Au", "quadrupole_coupling_size_MHz": 157, "highest_NQR_line_MHz": 79.0}}}, "ground_state": {"method": "r²SCAN", "program": "dft", "energy_above_hull_meV_per_atom": 13, "magnetic_order": "antiferromagnetic"}, "notes_on_the_results": {"notes": ["By Löwdin's projections in the DFT code, Au's d orbitals hold 9.68 electrons, and dxy + dx²−y² − (dxz + dyz)/2 − dz² is −0.02, with z along the axis of Vzz. These counts move charge from anions to cations, so they compare only between sites with like neighbours, and to about 0.03 electron. A positive imbalance makes Vzz more positive, but uneven p orbitals, which aren't counted, often outweigh it.", "The gradient at Au is less sure than the known error says. Those of linear gold(I) were 11 to 38% too small, and those of square-planar gold(III) up to 1.9 mm/s off, most of all where the measured one is near zero.", "At Mn and Rh, a coarser mesh of k-points may change the gradient by up to a quarter, or by 0.04 × 10²¹ V/m² where it is small."]}, "run_times": {"this_property": ["r²SCAN single point with electric field gradients (8 atoms, 3,150 k-points, spin-polarised): 44 s on 16 vCPUs (Intel Xeon).", "r²SCAN single point with electric field gradients on a coarser k-mesh as a check (8 atoms, 1,440 k-points, spin-polarised): 2.8 min on 4 vCPUs (Intel Xeon).", "r²SCAN single point (8 atoms, 648 k-points, spin-polarised): 42 s on 4 vCPUs (AMD EPYC).", "Together these used 26 vCPU-minutes."]}}